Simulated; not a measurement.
{"formula": "MnSbO4", "space_group": "Cmmm", "property": "band gap and magnetic moments under pressure", "method": {"name": "r²SCAN+U (U = 1.7 eV on Mn), from cells of slightly less and more volume with the shape and atoms relaxed, at 0 K", "program": "dft", "known_error": "In our tests of r²SCAN on nine mostly stiff crystals without moments, the gap's dE/d ln V was on average 1.0 eV from the measured one and its dE/dP 7 meV per GPa, though a soft crystal's error per GPa can be many times that, and those tests say nothing of a magnet's slopes."}, "notes": ["The slopes leave out spin–orbit coupling, which can change them.", "The remaining notes are on the crystal's structure and ground state.", "In our tests on oxides, the gap in r²SCAN with a U missed measured ones by 0.5 eV on average, and was about as often too wide as too narrow.", "r²SCAN+U can choose the wrong magnetic order, or give one to a crystal that really has none."], "values": {"gap_slope_with_pressure_meV_per_GPa": -32.9, "gap_slope_with_log_volume_eV": 4.64, "least_direct_gap_slope_with_log_volume_eV": 4.82, "log_moment_slope_with_log_volume": 0.22, "hydrostatic_bulk_modulus_GPa": 141}, "structure": {"cell": {"a": 6.445, "b": 7.066, "c": 3.001}, "sites": [["Mn", "2a", 0, 0, 0], ["Sb", "2c", 0.5, 0, 0.5], ["O", "4h", 0.1906, 0, 0.5], ["O", "4i", 0, 0.3164, 0]], "relaxed_in": "r²SCAN+U (U = 1.7 eV on Mn)", "starting_structure": "a calculated one from the Alexandria database"}, "ground_state": {"method": "r²SCAN+U", "program": "dft", "energy_above_hull_meV_per_atom": 0, "band_gap_eV": 1.9, "band_gap_with_spin_orbit_eV": 1.9, "magnetic_order": "antiferromagnetic"}, "notes_on_the_results": {"notes": ["With 2% less and more volume (steps of 0.02 in ln V), and the shape and atoms relaxed, in the same magnetic order, the pressure changes by +3.07 and −2.57 GPa, which is a bulk modulus of 141 GPa. Each 1% of volume changes a by 0.25%, b by 0.66% and c by 0.09%.", "The r²SCAN+U gap changes by −95 meV when squeezed and by +90 meV when stretched, so dE/d ln V is 4.64 eV and dE/dP is −32.9 meV per GPa.", "The least direct gap changes by −100 meV when squeezed and by +93 meV when stretched, so its dE/d ln V is 4.82 eV and its dE/dP is −34.1 meV per GPa.", "The integral of the spin density's size, which is 0.69 μB per atom, changes by −0.44% when squeezed and by +0.43% when stretched, so d ln m/d ln V is 0.22."]}, "run_times": {"this_property": ["r²SCAN+U relaxation in a fixed cell, 7 runs (12 atoms, 288 k-points, spin-polarised): from 11 s (1 step) to 31 s (3 steps) on 16 vCPUs (AMD EPYC), summing to 2.5 min.", "r²SCAN+U single point with band energies, 3 runs (12 atoms, 288 k-points, bands at 71 k-points, spin-polarised): 12 to 18 s each on 16 vCPUs, summing to 44 s.", "Together these used 51 vCPU-minutes."]}}